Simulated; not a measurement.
{"formula": "Ga7AlSb8", "space_group": "F-43m", "property": "barrier to an ion's migration", "of": {"ion": "Al", "charge": 3, "mechanism": "interstitial", "path": "the easiest"}, "method": {"name": "r²SCAN+rVV10 in a supercell, on paths from nudged elastic bands in the learned potential PET-MAD", "program": "The DFT code, with UPET 0.3.1 and ASE 3.30 for the paths", "known_error": "For insulators' own interstitials we have compared only four barriers with measurements, and plain r²SCAN was 0.2 to 0.4 eV too low for F in three fluorites, and 0.06 for Ag in AgBr."}, "notes": ["The values leave out spin–orbit coupling.", "The remaining notes are on the crystal's structure and ground state.", "Without spin–orbit coupling, a narrow gap in r²SCAN+rVV10 of a compound of Sb, Te, Hg or Tl can be too wide as well as too narrow.", "With spin–orbit coupling a gap in r²SCAN+rVV10 is usually too narrow, so it needn't be nearer the real one than the gap without."], "structure": {"cell": {"a": 12.222}, "sites": [["Ga", "4a", 0, 0, 0], ["Ga", "24g", 0.0002, 0.25, 0.25], ["Al", "4b", 0.5, 0.5, 0.5], ["Sb", "16e", 0.3746, 0.3746, 0.3746], ["Sb", "16e", 0.875, 0.875, 0.875]], "relaxed_in": "r²SCAN+rVV10", "starting_structure": "an ordered model of a disordered alloy, made by putting other elements into a structure from the Materials Project or the Crystallography Open Database and relaxing it with the learned potential PET-OMat"}, "values": {"barrier_eV": null}, "ground_state": {"method": "r²SCAN+rVV10", "program": "dft", "energy_above_hull_meV_per_atom": 1, "magnetic_order": "none"}, "notes_on_the_results": {"notes": ["No barrier is given, since with the charge of Al as a simple ion, the supercell of one of the interstitial's forms has no gap left, so either that isn't its charge or the supercell is too small.", "The search ran in the learned potential PET-MAD, in a supercell of 64 atoms that repeats every 12.2 Å, with the crystal's lattice held. The interstitial is made by adding Al³⁺, against a uniform background charge. A real interstitial may take a lower charge than that.", "As the potential relaxes it in this supercell, without DFT, the interstitial can rest in several forms. Form A is at (0.13, 0.13, 0.63), with 3 Ga at 2.75 Å and 1 Al at 2.75 Å. Form B, which is 0.07 eV higher, is at (0.12, 0.38, 0.38), with 4 Ga at 2.75 Å and 6 Sb at 3.10 Å. Form C, which is 0.08 eV higher, is at (0.00, 0.00, 0.25), with 4 Sb at 2.73 Å, 1 Al at 3.08 Å and 5 Ga at 3.14 Å. Form D, which is 0.12 eV higher, is at (0.25, 0.25, 0.75), with 4 Sb at 2.73 Å and 6 Ga at 3.13 Å. In r²SCAN+rVV10, form C is the lowest, and form D is 0.01 eV higher, form A is 0.12 eV higher and form B is 0.15 eV higher.", "Energies are counted from the interstitial's lowest form, and the potential's values, in the same supercell, are in brackets. Those, and the lengths of the hops, come from structures that the potential relaxed and DFT didn't. The interstitial's hops calculated in r²SCAN+rVV10 are one from form D to form A, of 2.55 Å along ⟨111⟩, with its saddle at 0.60 eV (0.70); one from form C to form A, of 2.67 Å along ⟨111⟩, at 0.61 eV (0.72).", "For the form that is 0.01 eV higher, DFT's energy is that of a structure which the potential relaxed and DFT didn't. The potential's own energies, on structures that it relaxed and DFT didn't, give 0.72 eV in this supercell. Taken as they stand, DFT's give a path in all three directions at 0.61 eV. That figure fails a check, so it may be far off, and doesn't count as a value.", "In the supercell the potential has 0.72 eV for the saddle that limits its own easiest path, and on the same structures, with no atom moved, a second potential, PET-OMat, has 0.93 eV."]}, "run_times": {"this_property": ["The learned potential PET-MAD, relaxations and nudged elastic bands for an interstitial's hops (65 atoms, at least 3 paths, minima and saddles relaxed again with 257 atoms): 2.0 min on 16 vCPUs (Intel Xeon).", "The learned potential PET-MAD, finite-difference Hessian to precondition DFT's steps, 6 runs (65 atoms): 61 to 70 s each on 4 vCPUs (AMD EPYC), summing to 6.4 min.", "r²SCAN+rVV10 single point, 10 runs (65 atoms, 4 k-points, charged cell): 13 to 19 s each on 16 vCPUs (AMD EPYC), summing to 2.8 min.", "r²SCAN+rVV10 single point (65 atoms, 4 k-points, charged cell): 27 s on 4 vCPUs (AMD EPYC).", "Together these used 1.7 vCPU-hours."]}}